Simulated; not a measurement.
{"formula": "Mn2(SO4)(OH)2", "space_group": "C2/c", "property": "phonon spectrum", "method": {"name": "harmonic phonons by finite displacements in r²SCAN+U", "program": "The DFT code for the forces and phonopy 4.13 for the interpolation, with our own scripts for the force constants and sums", "known_error": "In our tests of r²SCAN on magnetic insulators, mostly with a U, the highest optical frequency at Γ, without any longitudinal shift, was typically 1% from the measured one and at worst 35% (17 crystals), and the entropy, which lacks the spins' part, up to 22% too low (4)."}, "notes": ["The force constants are from frozen waves at 6 distinct wavevectors, on a superlattice that is at least 12 Å across.", "The LO–TO splitting is from Born charges and ε∞ found by perturbation theory with PBEsol+U, on the crystal as relaxed in PBEsol+U, with a U of 3.9 eV on Mn, so the longitudinal modes and the highest frequency are less sure than the rest.", "The optical frequencies at Γ are without the shift of the longitudinal modes.", "The sums over the modes are given whether or not the crystal survives to each temperature, and leave out anharmonicity, thermal expansion and the spins' part.", "An instability between the calculated wavevectors could be missed, as could a weak one to a uniform strain.", "The Debye temperature is that of a Debye spectrum with the same mean frequency, and can lie far from the usual one, which rests on the sound waves.", "The dispersion's lines are in the reciprocal axes of the conventional cell, and run from Γ up to the wave that doubles the primitive cell. A point with * is interpolated, which is least sure for the lowest branches, and can make a real mode imaginary. At ζ = 0 the longitudinal modes have their shift for that direction.", "Wavevectors q are in the reciprocal axes of the conventional cell.", "The remaining notes are on the crystal's structure and ground state.", "In our tests on oxides of divalent Mn or Ni, the gap in r²SCAN with a U was mostly too narrow, by up to 1.8 eV.", "r²SCAN+U can choose the wrong magnetic order, or give one to a crystal that really has none."], "values": {"has_imaginary_modes": false, "highest_frequency_cm-1": 3683, "optical_frequencies_at_gamma_cm-1": [93, 97, 108, 108, 111, 116, 134, 137, 147, 152, 153, 164, 165, 180, 182, 184, 222, 224, 224, 225, 236, 286, 322, 324, 329, 353, 362, 391, 400, 409, 419, 422, 433, 444, 453, 482, 496, 589, 599, 599, 606, 613, 617, 725, 739, 794, 825, 880, 888, 915, 923, 978, 979, 1056, 1079, 1093, 1101, 1131, 1146, 3649, 3650, 3650, 3652], "highest_longitudinal_frequency_at_gamma_cm-1": 3683, "frequencies_at_zone_boundary_cm-1": {"q = (1, 0, 1/2)": [61, 61, 93, 93, 112, 112, 119, 119, 133, 133, 138, 138, 151, 151, 160, 160, 167, 167, 209, 209, 215, 215, 241, 241, 298, 298, 350, 350, 370, 370, 390, 390, 419, 419, 431, 431, 449, 449, 483, 483, 589, 589, 611, 611, 623, 623, 756, 756, 808, 808, 885, 885, 916, 916, 979, 979, 1069, 1069, 1105, 1105, 1160, 1160, 3648, 3648, 3654, 3654], "q = (1/2, 1/2, 1/2)": [64, 78, 85, 91, 101, 108, 110, 115, 124, 137, 143, 147, 148, 153, 158, 171, 187, 195, 202, 209, 216, 216, 222, 229, 305, 308, 333, 340, 366, 367, 368, 377, 421, 424, 427, 436, 450, 460, 483, 495, 586, 590, 608, 608, 625, 628, 751, 752, 809, 809, 882, 884, 926, 926, 979, 980, 1070, 1077, 1094, 1102, 1143, 1174, 3649, 3649, 3652, 3658], "q = (1, 0, 0)": [70, 89, 93, 104, 105, 108, 108, 110, 121, 136, 146, 147, 166, 171, 173, 186, 192, 192, 209, 211, 216, 218, 228, 235, 293, 315, 330, 330, 358, 377, 383, 390, 408, 417, 429, 431, 452, 461, 486, 489, 588, 594, 598, 608, 615, 627, 726, 737, 796, 822, 879, 891, 906, 926, 980, 980, 1051, 1096, 1102, 1128, 1151, 1166, 3648, 3650, 3654, 3663], "q = (1/2, 1/2, 0)": [71, 74, 80, 89, 107, 112, 113, 122, 127, 142, 147, 147, 150, 156, 164, 168, 182, 184, 206, 209, 220, 223, 226, 231, 300, 301, 331, 338, 361, 364, 373, 377, 422, 424, 439, 442, 452, 454, 488, 490, 596, 597, 600, 606, 617, 621, 726, 738, 794, 827, 880, 889, 928, 939, 978, 980, 1053, 1081, 1103, 1133, 1141, 1156, 3650, 3651, 3653, 3657], "q = (0, 0, 1/2)": [74, 74, 82, 82, 99, 99, 115, 115, 128, 128, 144, 144, 151, 151, 158, 158, 182, 182, 216, 216, 226, 226, 230, 230, 303, 303, 333, 333, 370, 370, 384, 384, 408, 408, 434, 434, 448, 448, 489, 489, 590, 590, 608, 608, 629, 629, 755, 755, 814, 814, 882, 882, 918, 918, 979, 979, 1079, 1079, 1103, 1103, 1153, 1153, 3649, 3649, 3658, 3658]}, "dispersion_cm-1": {"(ζ, 0, 0)": {"ζ = 0": [0, 0, 0, 93, 97, 108, 108, 111, 116, 134, 137, 147, 153, 153, 164, 166, 180, 182, 198, 222, 224, 224, 236, 286, 301, 322, 324, 329, 353, 362, 400, 402, 413, 419, 422, 433, 444, 453, 482, 496, 589, 599, 599, 606, 617, 622, 726, 739, 794, 825, 880, 888, 915, 923, 978, 979, 1056, 1093, 1101, 1113, 1146, 1166, 3650, 3650, 3652, 3675], "ζ = 1/2*": [47, 54, 94, 95, 99, 106, 109, 114, 119, 133, 142, 148, 149, 164, 165, 175, 182, 184, 201, 215, 217, 224, 233, 277, 289, 319, 327, 330, 355, 368, 394, 396, 411, 417, 427, 430, 453, 454, 486, 491, 587, 596, 599, 608, 616, 625, 725, 738, 796, 824, 879, 889, 911, 925, 979, 980, 1053, 1094, 1100, 1121, 1148, 1166, 3648, 3651, 3653, 3669], "ζ = 1": [70, 89, 93, 104, 105, 108, 108, 110, 121, 136, 146, 147, 166, 171, 173, 186, 192, 192, 209, 211, 216, 218, 228, 235, 293, 315, 330, 330, 358, 377, 383, 390, 408, 417, 429, 431, 452, 461, 486, 489, 588, 594, 598, 608, 615, 627, 726, 737, 796, 822, 879, 891, 906, 926, 980, 980, 1051, 1096, 1102, 1128, 1151, 1166, 3648, 3650, 3654, 3663]}, "(0, ζ, 0)": {"ζ = 0": [0, 0, 0, 93, 97, 108, 108, 112, 116, 137, 147, 152, 153, 158, 164, 165, 180, 183, 184, 222, 224, 225, 236, 240, 286, 322, 324, 329, 353, 363, 391, 400, 409, 422, 433, 444, 453, 468, 482, 497, 599, 599, 601, 606, 613, 617, 725, 739, 794, 834, 880, 888, 923, 950, 978, 979, 1056, 1079, 1101, 1131, 1145, 1146, 3649, 3650, 3652, 3652], "ζ = 1/2*": [58, 69, 95, 106, 108, 111, 111, 119, 120, 130, 146, 151, 151, 164, 164, 166, 179, 183, 209, 214, 217, 223, 227, 231, 299, 301, 329, 341, 362, 365, 372, 373, 419, 426, 436, 445, 451, 460, 483, 494, 596, 598, 600, 606, 611, 622, 726, 738, 794, 828, 880, 889, 927, 940, 978, 980, 1053, 1093, 1096, 1138, 1139, 1150, 3648, 3650, 3653, 3656], "ζ = 1": [70, 89, 93, 104, 105, 108, 108, 110, 121, 136, 146, 147, 166, 171, 173, 186, 192, 192, 209, 211, 216, 218, 228, 235, 293, 315, 330, 330, 358, 377, 383, 390, 408, 417, 429, 431, 452, 461, 486, 489, 588, 594, 598, 608, 615, 627, 726, 737, 796, 822, 879, 891, 906, 926, 980, 980, 1051, 1096, 1102, 1128, 1151, 1166, 3648, 3650, 3654, 3663]}, "(0, 0, ζ)": {"ζ = 0": [0, 0, 0, 93, 97, 108, 108, 111, 121, 134, 137, 147, 153, 153, 164, 180, 182, 182, 196, 222, 224, 224, 236, 240, 286, 322, 324, 352, 353, 362, 391, 400, 409, 419, 422, 433, 444, 453, 482, 496, 589, 599, 604, 606, 617, 637, 739, 782, 794, 825, 880, 888, 915, 923, 978, 979, 1056, 1093, 1101, 1103, 1146, 1163, 3650, 3650, 3652, 3673], "ζ = 1/4*": [45, 49, 80, 87, 93, 100, 109, 110, 124, 140, 142, 146, 150, 154, 159, 161, 179, 184, 207, 221, 224, 224, 233, 235, 293, 311, 330, 341, 365, 367, 388, 392, 403, 417, 429, 432, 446, 452, 484, 494, 590, 594, 606, 608, 621, 635, 742, 773, 801, 824, 880, 885, 916, 921, 978, 979, 1063, 1094, 1097, 1105, 1146, 1161, 3647, 3651, 3654, 3667], "ζ = 1/2": [74, 74, 82, 82, 99, 99, 115, 115, 128, 128, 144, 144, 151, 151, 158, 158, 182, 182, 216, 216, 226, 226, 230, 230, 303, 303, 333, 333, 370, 370, 384, 384, 408, 408, 434, 434, 448, 448, 489, 489, 590, 590, 608, 608, 629, 629, 755, 755, 814, 814, 882, 882, 918, 918, 979, 979, 1079, 1079, 1103, 1103, 1153, 1153, 3649, 3649, 3658, 3658]}}, "density_of_states": {"bin_width_cm-1": 200, "percent_of_modes": [27, 21, 15, 10, 11, 9, 0, 0, 0, 0, 0, 0, 0, 0, 0, 0, 0, 0, 6]}, "mean_frequency_cm-1": 660, "mean_frequency_by_element_cm-1": {"Mn": 180, "H": 1693, "S": 678, "O": 473}, "debye_temperature_of_the_mean_frequency_K": 1267, "widest_gap_cm-1": 2461, "branch_groups": [{"branches": 38, "range_cm-1": [0, 468], "kinetic_energy_percent": {"O": 62, "Mn": 31}}, {"branches": 2, "range_cm-1": [481, 497], "kinetic_energy_percent": {"O": 96}}, {"branches": 6, "range_cm-1": [584, 637], "kinetic_energy_percent": {"O": 75, "S": 21}}, {"branches": 4, "range_cm-1": [725, 834], "kinetic_energy_percent": {"H": 85, "O": 14}}, {"branches": 2, "range_cm-1": [878, 891], "kinetic_energy_percent": {"H": 94}}, {"branches": 2, "range_cm-1": [906, 950], "kinetic_energy_percent": {"H": 91}}, {"branches": 2, "range_cm-1": [978, 981], "kinetic_energy_percent": {"O": 97}}, {"branches": 6, "range_cm-1": [1051, 1186], "kinetic_energy_percent": {"O": 54, "S": 44}}, {"branches": 4, "range_cm-1": [3647, 3683], "kinetic_energy_percent": {"H": 94}}], "zero_point_energy_meV_per_atom": 122.8, "vibrational_free_energy_meV_per_atom": {"50 K": 123, "100 K": 121, "200 K": 113, "298 K": 99, "600 K": 25, "1000 K": -121}, "vibrational_entropy_J_per_K_mol_atoms": {"50 K": 1.2, "100 K": 4.5, "200 K": 11.1, "298 K": 16.7, "600 K": 29.5, "1000 K": 40.5}, "isochoric_heat_capacity_J_per_K_mol_atoms": {"50 K": 2.8, "100 K": 6.9, "200 K": 12.3, "298 K": 15.6, "600 K": 20.4, "1000 K": 22.4}, "isochoric_specific_heat_at_298_K_J_per_g_K": 0.717, "mean_on_site_force_constant_N_per_m": {"Mn": 141, "H": 276, "S": 1207, "O": 359}, "rms_displacement_along_one_axis_at_298_K_Å": {"Mn": 0.097, "H": 0.161, "S": 0.086, "O": 0.108}, "rms_displacement_along_one_axis_at_0_K_Å": {"Mn": 0.047, "H": 0.134, "S": 0.043, "O": 0.062}, "rms_displacement_by_axis_at_298_K_Å": {"Mn": {"a": 0.106, "b": 0.088, "c": 0.092}, "H": {"a": 0.14, "b": 0.172, "c": 0.185}, "S": {"a": 0.081, "b": 0.088, "c": 0.094}, "O": {"a": 0.106, "b": 0.113, "c": 0.113}}}, "structure": {"cell": {"a": 11.275, "b": 7.486, "c": 6.138, "beta": 115.2}, "sites": [["Mn", "8f", 0.2509, 0.0975, 0.3187], ["H", "8f", 0.0921, 0.3619, 0.1959], ["S", "4e", 0, 0.8136, 0.25], ["O", "8f", 0.0482, 0.2981, 0.6066], ["O", "8f", 0.1092, 0.0712, 0.9149], ["O", "8f", 0.1855, 0.3668, 0.298]], "relaxed_in": "r²SCAN+U (U = 1.7 eV on Mn)", "starting_structure": "a measured one from the Crystallography Open Database"}, "ground_state": {"method": "r²SCAN+U", "program": "dft", "energy_above_hull_meV_per_atom": 0, "magnetic_order": "antiferromagnetic"}, "notes_on_the_results": {"notes": ["The zone's boundary is listed only where a wave doubles the cell. The softest mode there has 58% of its kinetic energy on O, 26% on Mn and 15% on S. O moves furthest.", "The forces are those of its calculated antiferromagnetic order at 0 K."]}, "run_times": {"this_property": ["r²SCAN+U single point, 152 runs (spin-polarised): from 15 s (44 atoms, 24 k-points) to 41 s (88 atoms, 12 k-points) on 16 vCPUs (AMD EPYC), summing to 71 min.", "PBEsol+U single point, 2 runs (44 atoms, spin-polarised): 12 s (24 k-points) and 21 s (90 k-points) on 16 vCPUs (AMD EPYC).", "PBEsol+U relaxation (44 atoms, 24 k-points, spin-polarised, 8 steps): 23 s on 16 vCPUs (AMD EPYC).", "PBEsol+U single point with band energies, 2 runs (44 atoms, 90 k-points, spin-polarised): 21 s (bands at 10 k-points) and 54 s (bands at 74 k-points) on 16 vCPUs (AMD EPYC).", "PBEsol+U DFPT permittivity and Born charges with their ground state (44 atoms, 24 k-points, further k-points of its own for the field's response, spin-polarised): 63 s on 16 vCPUs (AMD EPYC).", "phonopy, phonon spectrum and thermal properties from given force constants (22 atoms): 8 s on 4 vCPUs (AMD EPYC).", "phonopy, phonon density of states from given force constants (22 atoms): 3 s on 4 vCPUs (AMD EPYC).", "phonopy, phonon dispersion from given force constants (22 atoms): 2 s on 4 vCPUs (AMD EPYC).", "Together these used 20 vCPU-hours."]}}